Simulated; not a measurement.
{"step": "CCCHCHO* → CHCHCC* + O*", "face": "Cu(111)", "about": "Part of a network of reactions for the thermal atomic layer deposition of Cu on itself. The slab was cut from the crystal at rev-vdW-DF2's lattice (a = 3.608 Å), and is 6.2 Å thick, with its lowest 50% of atoms held. In rev-vdW-DF2's tests of this slab with Cl, CO and an adatom, a finer k-mesh than the energies' moved an energy of adsorption by up to 0.02 eV (1.4%), a wider cell (where the site was the same) by 0.03 eV (2.2%), and more held layers by 0.04 eV (3.0%), where the percentages are of those energies' mean size.", "method": "Plane-wave PAW DFT in our DFT code. rev-vdW-DF2 made the structures and vibrations, from starts that learned potentials proposed, and r²SCAN+rVV10, optB88-vdW and RPBE are single points on those structures. optB88-vdW is close kin to rev-vdW-DF2, so their agreement shows little, and RPBE has no dispersion, so it binds large fragments too weakly. A star marks what is adsorbed. Each fragment is alone in its cell on a clean face, where a film that grows is crowded and rough. Energies are electronic, with no zero-point energy unless they say so. The slab is Cu64, with its lowest 32 atoms held, in a cell of 0.90 nm² by 22.5 Å, with a dipole correction. Its k-mesh is 2×2 shifted for structures and 4×4 shifted for energies, which are extrapolated from a Gaussian smearing of 0.2 eV. Each energy had a search for lower electronic states. rev-vdW-DF2's also tested for a magnet, and the other methods have spin only where it found one. Wavenumbers are with the slab held still, so by the reduced mass the stretch of a bond to one of its atoms is too low, by up to about half where that atom is much the lighter. Reactants and products are each at their lowest found, and apart, from runs that aren't among those timed here. Atoms count as bonded within 1.22 times the sum of their covalent radii plus 0.1 Å, and hollows of different stacking aren't told apart.", "search": "The learned potential PET-MAD began 18 scans and 40 guesses with the bonds half made, and refined the lowest, which it also tried at 24 other places. Another learned potential climbed from 32 copies of the lowest tops. DFT tried 3 of the lowest paths, and a lower one may exist. Moves between sites and conformers are taken to be faster than the step. One calculator jumped between all these structures, which is the likely cause of any warning on its trajectory's energy.", "known_errors": ["Against 15 barriers of small molecules on Ru, Rh, Ir and NiAl, derived from measurements (three are those of functionals that match molecular beams, one of them RPBE), the mean absolute error was 0.41 eV (46% of the mean size) in rev-vdW-DF2, 0.50 (55%) in r²SCAN+rVV10, 0.35 (39%) in optB88-vdW and 0.16 (18%) in RPBE. On average rev-vdW-DF2 put the 7 from the gas 0.56 eV (77%) too low, the 5 splittings on the surface 0.29 eV (31%) too low and the 3 recombinations 0.28 eV (22%) too high. In rev-vdW-DF2, 29 differences between them of over 0.2 eV (0.87 on average) were 58% off, and 86% had the right sign. So rev-vdW-DF2 missed our pass mark (0.2 eV and 25%, with differences under 50% off and 85% right in sign). RPBE met it. Trends between faces are barely tested. No measured case had a halogen, a precursor or a large ligand, or was on Mo or a silicide.", "A random 162 steps were searched again on PET-MAD alone, about three times as hard and from another seed. In rev-vdW-DF2 its top was over 0.1 eV lower (about 14% of a typical barrier) in 24, and that much higher in 11. Only 10 of the lower ones were converged saddles that lead to the products, and those were at most 0.5 eV lower.", "As a test of the program alone, VASP made r²SCAN+rVV10 single points on the same structures for 1099 steps of smaller fragments without spin. Its barriers differed from our DFT code's by a mean 0.004 eV (0.6% of their mean size), and by at most 0.03."], "outcome": "The top is a saddle that was converged on DFT's forces, with a negative curvature along its mode. DFT relaxations from its two sides gave the structures before and after it. Those could stop at 0.05 eV/Å, so either may be a shelf and no true minimum.", "top_above_the_reactants_eV": {"rev-vdW-DF2": 1.76, "r²SCAN+rVV10": 1.77, "optB88-vdW": 1.78, "RPBE": 1.95, "range": "0.19 eV, 10% of their mean size (0.02 eV without RPBE)"}, "reaction_energy_eV": {"rev-vdW-DF2": 0.92, "r²SCAN+rVV10": 0.67, "optB88-vdW": 0.99, "RPBE": 1.19, "range": "0.52 eV, 55% of their mean size (0.32 eV without RPBE)", "signs": "agree"}, "rates": {"about": "By transition-state theory, at kT/h over the highest in free energy of the top and the two sides, with no tunnelling, diffusion or count of equivalent paths. Where two fragments meet, a constant is per site, and is to be multiplied by both coverages. The adsorbate's atoms vibrate harmonically on a rigid slab, with imaginary modes and those under 50 cm⁻¹ raised to that, which understates the entropy of what is loosely bound.", "°C": [200, 300, 400], "forward": {"rev-vdW-DF2_zero_point_change_to_the_top_eV": -0.07, "rev-vdW-DF2_prefactor_over_the_top_at_300_°C_per_s": "1.0e+12", "log10_rate_constant_per_s": {"rev-vdW-DF2": [-6.1, -2.9, -0.6], "r²SCAN+rVV10": [-6.1, -2.9, -0.7], "optB88-vdW": [-6.2, -3.0, -0.8], "RPBE": [-8.1, -4.5, -2.0], "range": [2.0, 1.6, 1.4], "range_without_RPBE": [0.1, 0.1, 0.2]}}, "backward": {"rev-vdW-DF2_zero_point_change_to_the_top_eV": -0.01, "rev-vdW-DF2_prefactor_over_the_top_at_300_°C_per_s": "4.4e+12", "log10_rate_constant_per_s": {"rev-vdW-DF2": [3.8, 5.3, 6.4], "r²SCAN+rVV10": [1.0, 3.1, 4.5], "optB88-vdW": [4.3, 5.8, 6.8], "RPBE": [4.6, 6.0, 7.0], "range": [3.6, 2.9, 2.5], "range_without_RPBE": [3.3, 2.7, 2.3]}}}, "in_rev-vdW-DF2": {"apart": {"CCCHCHO*": "C to 3 Cu; O to 2 Cu", "CHCHCC*": "C to 3 Cu; C to 1 Cu; C to 2 Cu", "O*": "O to 3 Cu"}, "along_the_path": {"before": {"eV_against_the_top_on_the_structures_mesh": -1.83, "parting_C5–O7_Å": 1.31, "bonded": "C to 3 Cu; C to 1 Cu; O to 2 Cu"}, "top": {"eV_against_the_top_on_the_structures_mesh": 0.0, "parting_C5–O7_Å": 1.98, "bonded": "C to 3 Cu; C to 1 Cu (×2); O to 3 Cu"}, "after": {"eV_against_the_top_on_the_structures_mesh": -0.72, "parting_C5–O7_Å": 3.28, "bonded": "C to 3 Cu; C to 1 Cu; C to 2 Cu; O to 3 Cu"}}, "at_the_top": {"bonds_to_the_slab_Å": {"C1–Cu(s)": [1.96, 2.04, 2.05], "C2–Cu(s)": [2.19], "C5–Cu(s)": [1.96], "O7–Cu(s)": [1.91, 1.93, 2.02]}, "own_bonds_Å": {"C1–C2": 1.28, "C2–C3": 1.39, "C3–H4": 1.1, "C3–C5": 1.39, "C5–H6": 1.09}, "bader_charge_e": -1.43, "bader_charges_e": {"C1": -0.32, "C2": -0.36, "C3": 0.07, "H4": 0.06, "C5": -0.07, "H6": 0.07, "O7": -0.88}, "work_function_eV": {"clean": 5.02, "with_it": 4.74}, "d_band_centre_of_the_bonded_atoms_when_clean_eV": -2.44, "largest_move_of_a_slab_atom_Å": 0.23, "wavenumbers_cm-1": "341i 136 195 228 255 278 357 376 390 417 444 620 704 881 966 1111 1190 1381 1811 3016 3079", "structure_Å": "C1 0.00 0.00 1.37; C2 -0.38 -1.04 2.02; C3 -0.87 -2.11 2.75; H4 -0.91 -2.04 3.84; C5 -1.31 -3.27 2.13; H6 -1.69 -4.09 2.75; O7 0.11 -4.35 1.26; Cu(s) 0.00 -1.43 -0.10; Cu(s) -1.32 0.87 0.08; Cu(s) 1.26 0.86 0.14; Cu(s) -1.41 -3.56 0.19; Cu(s) -0.04 -5.86 0.08; Cu(s) 1.36 -3.56 0.05"}}, "run_times": ["a search for a fragment's poses with the learned potential PET-MAD (71 atoms): 687 s on 16 vCPUs (AMD EPYC).", "a search for a step's saddles with the learned potential PET-MAD (71 atoms): 726 s on 16 vCPUs (AMD EPYC).", "rev-vdW-DF2 search for a saddle and its ends in our DFT code, with the learned potential PET-MAD choosing the steps (71 atoms): 1,122 s on 16 vCPUs (Intel Xeon).", "rev-vdW-DF2 relaxation of a slab in our DFT code (64 atoms): 33 s on 16 vCPUs (AMD EPYC).", "rev-vdW-DF2 single point on a slab in our DFT code, with a search for lower electronic states, 3 runs (64 to 71 atoms): 61 to 339 s each on 16 vCPUs (AMD EPYC, Intel Xeon).", "r²SCAN+rVV10 single point on a slab in our DFT code, with a search for lower electronic states, 2 runs (64 to 71 atoms): 156 to 963 s each on 16 vCPUs (AMD EPYC, Intel Xeon).", "optB88-vdW single point on a slab in our DFT code, with a search for lower electronic states, 2 runs (64 to 71 atoms): 51 to 64 s each on 16 vCPUs (AMD EPYC).", "RPBE single point on a slab in our DFT code, with a search for lower electronic states, 2 runs (64 to 71 atoms): 42 to 71 s each on 16 vCPUs (AMD EPYC).", "searches for saddles and their ends with a learned potential, and not DFT (71 atoms): 6 s on one shared H100.", "rev-vdW-DF2 force constants of an adsorbate by finite differences in our DFT code, 2 runs (71 atoms): 333 to 410 s each on 16 vCPUs (AMD EPYC, Intel Xeon)."]}